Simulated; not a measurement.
{"material": "Ti(0001) on TaN-ended TaN(11−21) (ε-TaN structure)", "family": "metal films on ceramics with which they would react", "design": {"metal": "Ti(0001)", "substrate": "epsilon-TaN(11-21):TaN"}, "interface": "Ti(0001) on TaN-ended TaN(11−21) (ε-TaN structure)", "metal_structure": "hcp", "model": "A clean film on a clean face, at 0 K. It is strained to a common cell with at least six of its atoms to a layer, and never to a smaller one or a multiple of that, even where the two lattices match, so it usually meets the face at many different sites. The work of adhesion is the work to part them, or twice the metal's surface energy if that is less. The contact angle follows from it by the Young–Dupré equation.", "method": "r²SCAN+rVV10 with PAW at 450 eV, in the DFT code. The learned potential PET-MAD searched for the face's reconstruction and the film's placing, and DFT relaxed the lowest that it found, with the ceramic's lower half held and the film's outer layers rigid. There is no dipole correction. Each material's crystal and surface energy, and an insulator's band edges, were calculated once beforehand, and aren't among this design's timed runs.", "check_against_measurements": {"summary": "This method failed its check. On 45 pairs that would react, changes in the work of adhesion were 1.3 J/m² from those of liquid drops, mostly read at second hand, where 0.45 was allowed and predicting none gives 0.94. Under half of the large changes had the right sign. The drops' works were divided by 0.78, for temperature. A real drop lies on the products of its reaction, while this film lies on the unreacted crystal. The angle was not scored, and the height and any barrier are unchecked.", "properties": {}}, "warnings": ["This face's ending names its highest atoms, or an ionic crystal's highest cation, which needn't make up its whole outer plane."], "work_of_adhesion_J_per_m2": 4.34, "work_to_part_J_per_m2": 4.34, "work_to_part_before_sides_relax_J_per_m2": 5.65, "work_to_part_by_PET_MAD_J_per_m2": 4.04, "given_back_as_sides_relax_J_per_m2": {"film": 1.02, "ceramic": 0.29}, "contact_angle_degrees": 36, "metal_surface_energy_J_per_m2": 2.4, "ceramic_surface_energy_mean_of_both_faces_J_per_m2": 3.29, "first_layer_above_highest_ceramic_atom_angstrom": 1.84, "first_layer_to_nearest_ceramic_atom": {"Ti–Ta": {"least_angstrom": 2.62, "mean_angstrom": 2.82, "film_atoms": 14, "film_atoms_near_the_least": 12, "near_means_within_angstrom": 0.35}, "Ti–N": {"least_angstrom": 1.98, "mean_angstrom": 2.47, "film_atoms": 14, "film_atoms_near_the_least": 10, "near_means_within_angstrom": 0.35}}, "in_the_top_angstrom_of_a_cell_of_the_bare_face": "3 N and 3 Ta", "area_angstrom2": 105.0, "film_principal_strains": [0.0369, -0.0258], "angle_as_laid_between_film_shortest_in_plane_bond_and_face_shortest_repeat_degrees": 0.0, "k_mesh": [4, 2, 1], "crystals": ["TaN is indexed in P-62m, with a = 5.189 Å, c = 2.904 Å, as DFT relaxed it. It started from the Crystallography Open Database's entry 2106407, which PET-MAD relaxed first."], "structure_relaxed_by_PET_MAD": {"cell_angstrom": [[5.946, 0.0, 0.0], [-2.537, 17.658, 0.0], [0.0, 0.0, 29.024]], "elements": ["Ta", "Ta", "Ta", "N", "N", "N", "N", "N", "N", "N", "N", "N", "Ta", "Ta", "Ta", "Ta", "Ta", "Ta", "Ta", "Ta", "Ta", "N", "N", "N", "N", "N", "N", "N", "N", "N", "Ta", "Ta", "Ta", "Ta", "Ta", "Ta", "Ta", "Ta", "Ta", "N", "N", "N", "N", "N", "N", "N", "N", "N", "Ta", "Ta", "Ta", "Ta", "Ta", "Ta", "Ta", "Ta", "Ta", "N", "N", "N", "N", "N", "N", "N", "N", "N", "Ta", "Ta", "Ta", "Ta", "Ta", "Ta", "Ta", "Ta", "Ta", "N", "N", "N", "N", "N", "N", "N", "N", "N", "Ta", "Ta", "Ta", "Ta", "Ta", "Ta", "Ti", "Ti", "Ti", "Ti", "Ti", "Ti", "Ti", "Ti", "Ti", "Ti", "Ti", "Ti", "Ti", "Ti", "Ti", "Ti", "Ti", "Ti", "Ti", "Ti", "Ti", "Ti", "Ti", "Ti", "Ti", "Ti", "Ti", "Ti", "Ti", "Ti", "Ti", "Ti", "Ti", "Ti", "Ti", "Ti", "Ti", "Ti", "Ti", "Ti", "Ti", "Ti", "Ti", "Ti", "Ti", "Ti", "Ti", "Ti", "Ti", "Ti", "Ti", "Ti", "Ti", "Ti", "Ti", "Ti"], "positions_angstrom": [[4.178, 4.462, 6.257], [3.333, 10.348, 6.257], [2.487, 16.235, 6.257], [1.261, 1.68, 6.33], [0.416, 7.566, 6.33], [-0.43, 13.452, 6.33], [4.218, 2.735, 5.5], [3.372, 8.621, 5.5], [2.526, 14.507, 5.5], [3.668, 0.062, 6.574], [2.823, 5.948, 6.574], [1.977, 11.834, 6.574], [5.208, 1.657, 6.729], [4.363, 7.543, 6.729], [3.517, 13.429, 6.729], [0.792, 5.702, 6.825], [-0.053, 11.588, 6.825], [-0.899, 17.474, 6.825], [2.24, 2.652, 7.735], [1.394, 8.538, 7.735], [0.549, 14.424, 7.735], [5.058, 5.81, 8.11], [4.213, 11.696, 8.11], [3.367, 17.582, 8.11], [4.017, 1.968, 8.535], [3.172, 7.854, 8.535], [2.326, 13.741, 8.535], [1.384, 4.321, 8.486], [0.539, 10.207, 8.486], [-0.307, 16.093, 8.486], [5.268, 3.783, 8.735], [4.422, 9.669, 8.735], [3.577, 15.555, 8.735], [3.004, 5.746, 8.731], [2.158, 11.632, 8.731], [1.313, 17.519, 8.731], [0.846, 0.976, 9.685], [0.0, 6.862, 9.685], [-0.846, 12.748, 9.685], [3.655, 4.228, 10.142], [2.806, 10.097, 10.142], [1.962, 16.0, 10.12], [2.611, 0.355, 10.439], [1.761, 6.247, 10.488], [0.918, 12.118, 10.43], [-0.008, 2.627, 10.457], [-0.853, 8.495, 10.485], [-1.708, 14.4, 10.435], [1.58, 4.096, 10.686], [0.732, 9.959, 10.672], [-0.112, 15.861, 10.647], [3.822, 2.139, 10.663], [2.983, 8.012, 10.701], [2.122, 13.92, 10.642], [4.545, 5.217, 11.688], [3.669, 11.13, 11.654], [2.849, 16.992, 11.65], [2.26, 2.586, 12.112], [1.415, 8.473, 12.178], [0.558, 14.387, 12.082], [0.377, 4.585, 12.434], [-0.488, 10.477, 12.349], [-1.313, 16.355, 12.349], [4.49, 1.002, 12.326], [3.67, 6.887, 12.428], [2.777, 12.819, 12.321], [0.163, 2.414, 12.6], [-0.684, 8.339, 12.665], [-1.556, 14.233, 12.567], [2.416, 0.471, 12.592], [1.573, 6.372, 12.692], [0.696, 12.296, 12.56], [3.162, 3.576, 13.684], [2.247, 9.585, 13.708], [1.452, 15.359, 13.672], [0.85, 0.907, 13.972], [0.061, 6.885, 14.206], [-0.894, 12.782, 13.911], [4.944, 2.804, 14.334], [4.072, 8.85, 14.434], [3.274, 14.669, 14.391], [2.226, 5.268, 14.472], [1.283, 11.296, 14.35], [0.509, 17.045, 14.369], [0.106, 4.592, 14.576], [-0.821, 10.73, 14.444], [-1.572, 16.449, 14.498], [4.692, 0.649, 14.432], [3.885, 6.644, 14.535], [2.929, 12.553, 14.44], [-0.125, 8.553, 15.773], [3.09, 8.959, 16.346], [1.217, 11.184, 16.424], [-0.293, 13.726, 15.543], [4.139, 11.75, 16.937], [2.691, 14.547, 16.396], [0.615, 16.606, 16.389], [-1.013, 19.413, 15.646], [3.53, 17.247, 16.966], [1.98, 20.075, 16.353], [0.199, 22.075, 16.411], [-1.116, 24.281, 16.05], [3.546, 22.063, 17.264], [1.829, 24.266, 17.17], [1.152, 8.557, 18.527], [4.126, 8.68, 18.92], [2.469, 11.042, 18.957], [0.799, 13.47, 18.462], [-0.304, 11.011, 18.977], [3.806, 13.68, 18.895], [2.071, 16.111, 18.892], [0.39, 18.523, 18.443], [-0.721, 16.031, 18.899], [3.374, 18.878, 18.856], [1.772, 21.298, 18.978], [0.027, 23.662, 18.862], [-0.882, 20.983, 18.947], [3.284, 23.826, 19.164], [-0.227, 9.363, 21.211], [2.746, 9.363, 21.211], [1.11, 11.885, 21.211], [-0.527, 14.408, 21.211], [4.083, 11.885, 21.211], [2.446, 14.408, 21.211], [0.81, 16.93, 21.211], [-0.827, 19.453, 21.211], [3.783, 16.93, 21.211], [2.146, 19.453, 21.211], [0.51, 21.976, 21.211], [-1.127, 24.498, 21.211], [3.483, 21.976, 21.211], [1.846, 24.498, 21.211], [1.31, 8.522, 23.524], [4.283, 8.522, 23.524], [2.646, 11.044, 23.524], [1.01, 13.567, 23.524], [-0.327, 11.044, 23.524], [3.983, 13.567, 23.524], [2.346, 16.09, 23.524], [0.71, 18.612, 23.524], [-0.627, 16.09, 23.524], [3.683, 18.612, 23.524], [2.046, 21.135, 23.524], [0.41, 23.657, 23.524], [-0.927, 21.135, 23.524], [3.383, 23.657, 23.524]]}, "structure_relaxed_by_DFT": {"cell_angstrom": [[5.946, 0.0, 0.0], [-2.537, 17.658, 0.0], [0.0, 0.0, 29.024]], "elements": ["Ta", "Ta", "Ta", "N", "N", "N", "N", "N", "N", "N", "N", "N", "Ta", "Ta", "Ta", "Ta", "Ta", "Ta", "Ta", "Ta", "Ta", "N", "N", "N", "N", "N", "N", "N", "N", "N", "Ta", "Ta", "Ta", "Ta", "Ta", "Ta", "Ta", "Ta", "Ta", "N", "N", "N", "N", "N", "N", "N", "N", "N", "Ta", "Ta", "Ta", "Ta", "Ta", "Ta", "Ta", "Ta", "Ta", "N", "N", "N", "N", "N", "N", "N", "N", "N", "Ta", "Ta", "Ta", "Ta", "Ta", "Ta", "Ta", "Ta", "Ta", "N", "N", "N", "N", "N", "N", "N", "N", "N", "Ta", "Ta", "Ta", "Ta", "Ta", "Ta", "Ti", "Ti", "Ti", "Ti", "Ti", "Ti", "Ti", "Ti", "Ti", "Ti", "Ti", "Ti", "Ti", "Ti", "Ti", "Ti", "Ti", "Ti", "Ti", "Ti", "Ti", "Ti", "Ti", "Ti", "Ti", "Ti", "Ti", "Ti", "Ti", "Ti", "Ti", "Ti", "Ti", "Ti", "Ti", "Ti", "Ti", "Ti", "Ti", "Ti", "Ti", "Ti", "Ti", "Ti", "Ti", "Ti", "Ti", "Ti", "Ti", "Ti", "Ti", "Ti", "Ti", "Ti", "Ti", "Ti"], "positions_angstrom": [[4.178, 4.462, 6.257], [3.333, 10.348, 6.257], [2.487, 16.235, 6.257], [1.261, 1.68, 6.33], [0.416, 7.566, 6.33], [-0.43, 13.452, 6.33], [4.218, 2.735, 5.5], [3.372, 8.621, 5.5], [2.526, 14.507, 5.5], [3.668, 0.062, 6.574], [2.823, 5.948, 6.574], [1.977, 11.834, 6.574], [5.208, 1.657, 6.729], [4.363, 7.543, 6.729], [3.517, 13.429, 6.729], [0.792, 5.702, 6.825], [-0.053, 11.588, 6.825], [-0.899, 17.474, 6.825], [2.24, 2.652, 7.735], [1.394, 8.538, 7.735], [0.549, 14.424, 7.735], [5.058, 5.81, 8.11], [4.213, 11.696, 8.11], [3.367, 17.582, 8.11], [4.017, 1.968, 8.535], [3.172, 7.854, 8.535], [2.326, 13.741, 8.535], [1.384, 4.321, 8.486], [0.539, 10.207, 8.486], [-0.307, 16.093, 8.486], [5.268, 3.783, 8.735], [4.422, 9.669, 8.735], [3.577, 15.555, 8.735], [3.004, 5.746, 8.731], [2.158, 11.632, 8.731], [1.313, 17.519, 8.731], [0.846, 0.976, 9.685], [0.0, 6.862, 9.685], [-0.846, 12.748, 9.685], [3.651, 4.218, 10.119], [2.794, 10.086, 10.111], [1.951, 15.985, 10.095], [2.617, 0.346, 10.443], [1.77, 6.234, 10.483], [0.923, 12.111, 10.432], [-0.018, 2.63, 10.464], [-0.861, 8.503, 10.49], [-1.717, 14.405, 10.446], [1.576, 4.09, 10.672], [0.725, 9.96, 10.664], [-0.119, 15.862, 10.642], [3.824, 2.128, 10.661], [2.982, 8.006, 10.697], [2.121, 13.91, 10.64], [4.544, 5.218, 11.656], [3.664, 11.121, 11.619], [2.843, 16.987, 11.617], [2.252, 2.571, 12.077], [1.409, 8.465, 12.143], [0.546, 14.369, 12.051], [0.386, 4.576, 12.392], [-0.489, 10.485, 12.335], [-1.312, 16.359, 12.336], [4.488, 1.0, 12.334], [3.664, 6.902, 12.414], [2.777, 12.817, 12.315], [0.152, 2.415, 12.598], [-0.686, 8.351, 12.659], [-1.56, 14.237, 12.57], [2.412, 0.478, 12.592], [1.577, 6.367, 12.67], [0.694, 12.293, 12.555], [3.137, 3.562, 13.642], [2.244, 9.559, 13.68], [1.423, 15.348, 13.638], [0.841, 0.928, 13.958], [0.073, 6.885, 14.155], [-0.879, 12.795, 13.908], [4.929, 2.83, 14.335], [4.088, 8.854, 14.42], [3.25, 14.678, 14.356], [2.241, 5.28, 14.434], [1.292, 11.27, 14.302], [0.511, 17.049, 14.324], [0.112, 4.602, 14.526], [-0.819, 10.738, 14.423], [-1.597, 16.477, 14.463], [4.687, 0.678, 14.441], [3.924, 6.644, 14.533], [2.942, 12.543, 14.427], [-0.173, 8.594, 15.874], [3.078, 8.973, 16.325], [1.267, 11.211, 16.362], [-0.317, 13.733, 15.561], [4.064, 11.744, 16.895], [2.664, 14.568, 16.348], [0.649, 16.652, 16.337], [-1.016, 19.456, 15.618], [3.674, 17.16, 16.953], [1.912, 20.14, 16.326], [0.099, 22.16, 16.367], [-1.161, 24.353, 15.941], [3.427, 22.113, 17.166], [1.774, 24.302, 17.139], [1.298, 8.496, 18.572], [4.192, 8.684, 18.881], [2.5, 11.007, 18.895], [0.916, 13.427, 18.453], [-0.255, 10.979, 18.867], [3.852, 13.675, 18.823], [2.141, 16.062, 18.833], [0.368, 18.481, 18.462], [-0.621, 15.954, 18.825], [3.321, 18.869, 18.764], [1.734, 21.248, 18.907], [0.108, 23.621, 18.902], [-0.927, 20.964, 18.846], [3.379, 23.804, 19.029], [-0.219, 9.331, 21.127], [2.754, 9.331, 21.127], [1.118, 11.853, 21.127], [-0.519, 14.376, 21.127], [4.091, 11.853, 21.127], [2.454, 14.376, 21.127], [0.818, 16.898, 21.127], [-0.819, 19.421, 21.127], [3.791, 16.898, 21.127], [2.154, 19.421, 21.127], [0.518, 21.944, 21.127], [-1.119, 24.466, 21.127], [3.491, 21.944, 21.127], [1.854, 24.466, 21.127], [1.318, 8.49, 23.44], [4.291, 8.49, 23.44], [2.654, 11.012, 23.44], [1.018, 13.535, 23.44], [-0.319, 11.012, 23.44], [3.991, 13.535, 23.44], [2.354, 16.057, 23.44], [0.718, 18.58, 23.44], [-0.619, 16.057, 23.44], [3.691, 18.58, 23.44], [2.054, 21.103, 23.44], [0.418, 23.625, 23.44], [-0.919, 21.103, 23.44], [3.391, 23.625, 23.44]]}, "notes_on_the_results": {"warnings": ["By PET-MAD's energies of known phases, these two would react, by 0.44 eV an atom. This is their contact before any new phase has grown."]}, "run_times": ["search of a film's placings with PET-MAD (146 atoms): 125 s on 16 vCPUs (AMD EPYC).", "r²SCAN+rVV10 relaxation of a slab, 5 runs (56 to 146 atoms): 83 to 1,179 s each on 16 vCPUs (Intel Xeon)."]}